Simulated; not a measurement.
{"title": "Dissociative adsorption, on bare Ru(0001): W(CO)₆ dissociates at its bond to CO", "sort": "dissociative adsorption", "process": "Steps of this sort occur in chemical vapour and atomic layer deposition. These molecules and this surface are one of many combinations that were calculated for comparison, and need not be a working process.", "equation": "W(CO)₆ → W(CO)₅* + CO*", "notation": "A star marks what is bound to the surface. CO is carbonyl.", "surface": "bare Ru(0001)", "molecules": ["W(CO)₆, hexacarbonyltungsten"], "series": [{"series": "on several surfaces: W(CO)₆ dissociates at its bond to CO", "what_changes": "the surface", "here": "bare Ru(0001)"}, {"series": "on bare Ru(0001): M(CO)₆ dissociates at its bond to CO", "what_changes": "the central atom M", "here": "W"}, {"series": "on bare Ru(0001): WL₆ dissociates at its bond to L", "what_changes": "the ligand L", "here": "CO"}, {"series": "on bare Ru(0001): W(CO)₆ loses one CO after another, the first as it arrives from the gas", "what_changes": "the number of ligands already lost", "here": 0}], "method": {"slab": "The slab was cut from the bulk crystal, with 4 atomic layers. The lowest 2 are held at the bulk's places. The cell has r²SCAN+rVV10's own lattice constants. For this record DFT relaxed all but the 32 held atoms of the slab's 64 (Ru₆₄), in a periodic cell of 10.79 by 10.79 Å at 120° (1.01 nm²) that is 25 Å high.", "dft": "Plane-wave PAW DFT in our DFT code, with a cutoff of 540 eV (around which the plane waves fade out), a 3×3 mesh of k-points shifted from Γ by 0.5 and 0.5 of a step, Gaussian smearing of 0.2 eV and a dipole correction. Each gas is one molecule in a box, at the same cutoff. Structures were converged on r²SCAN+rVV10's own forces, to 0.03 eV/Å unless a doubt says otherwise, by our optimiser, in which a learned potential only chooses the next point. Each energy is then a single point with a search for lower electronic states, magnetic ones included. The values in rev-vdW-DF2 and RPBE are such single points on r²SCAN+rVV10's structures, and not those methods' own minima or saddles. RPBE has no dispersion term, so can put a state that dispersion binds, as it does a large adsorbed molecule, far too high.", "search": "Paths were searched with the potential PET-MAD (PET-MAD-S 1.6, learned from r²SCAN without spin), with D3(BJ) added. From 8 choices of reacting atoms it relaxed 211 poses with the bonds half made, tried to climb from 32 of them to saddles, and drove the bonds from 20 other starts, and found 14 paths, repeats included. The choices were of these sorts: over one Ru atom; with the molecule's W brought to a Ru atom bonded to nine Ru, and its C to a Ru atom bonded to nine Ru; with only the ligand brought to a Ru atom bonded to nine Ru. A second learned potential made 159 further searches for saddles and relaxed 200 poses of the adsorbed gas. The path that is given began as the second potential's proposal. 8 of the lowest paths were then tried in DFT. The record gives one that runs downhill from the gas if there is one, and otherwise the lowest, preferring those without side reactions. Each saddle has a negative curvature in DFT, and was followed down on both sides. A lower path, or another reaction altogether, may exist. Any barrier between the gas and the path's start wasn't searched for in DFT.", "zero_point_terms": "They are harmonic, from the vibrations of 15 atoms at and around the reacting bonds, with all the others held. Each is for r²SCAN+rVV10's own states, and needn't suit a method whose value is between others.", "warnings": "The optimiser's points go through the program's interface for dynamics, which can warn of a trajectory's energy whenever the search jumps to an unrelated structure. A real change of electronic state at a given structure shows against its single point, and is then listed as a doubt."}, "known_errors": ["This sort of step missed our check against measurements. Against 10 barriers from the gas to the dissociation of H₂, CH₄ and NH₃ on elemental metals, derived from experiments, r²SCAN+rVV10 was off by 0.34 eV on average (55% of their mean size), and too low in 9. Of 24 differences over 0.3 eV between those cases, r²SCAN+rVV10 had the right sign in 24, and was off by 0.26 eV (35%) on average. Most of the references are for a rigid face, where ours relaxes. That of H₂ on Ru is on the way in from the gas, where ours is a later saddle. No precursor was checked.", "In 97 random steps of this kind, searched with one potential, a second search with twice the tries found a path more than 0.1 eV lower, or one with no barrier, in 16, where barriers averaged 0.9 eV. Three slower ones hadn't ended, and neither search can find a mechanism that wasn't among its routes.", "On our structures, mostly of non-metals, VASP's single points repeated 133 of r²SCAN+rVV10's barriers to 0.008 eV on average (1% of their mean size), and 159 reaction energies to 0.012 eV (1%). A finer k-mesh moved such values by under 0.01 eV on average (under 1%), and by 0.17 eV at most.", "Energies are electronic ones, extrapolated to no smearing, with no zero-point, thermal or entropy terms and no spin–orbit coupling. They hold for this slab and coverage, and the slab's size wasn't varied for this case."], "doubts": ["Some of these results are doubtful; see the notes after them."], "reacting_bonds": {"site_and_mechanism": "with the molecule's W brought to a Ru atom bonded to nine Ru, and its C to a Ru atom bonded to nine Ru", "bonds_to_break": ["W65–C68"], "pairs_that_the_search_drew_together": ["W65–Ru51", "C68–Ru56"]}, "outcome": "Three saddles were found on the path.", "values": [{"quantity": "barrier", "definition": "The energy of saddle 2 less that of intermediate 1. It's the path's largest rise from a minimum to a later saddle.", "eV": null, "withheld_because": ["The barrier counts from a state in which the step's bond has already parted, so it's a later move's."]}, {"quantity": "saddle's energy from the gas", "definition": "The energy of saddle 1 less that of the reactants apart. It's negative where the saddle lies below the gas's level.", "eV": {"r²SCAN+rVV10": -3.83, "rev-vdW-DF2": -3.17, "RPBE": -0.76}, "agreement": "The slab's 2 methods with dispersion agree on the sign, and span 0.66 eV, or 17% of r²SCAN+rVV10's value. RPBE, without dispersion, has the same sign as r²SCAN+rVV10.", "zero_point_term_to_add_eV": {"r²SCAN+rVV10": -0.09}}, {"quantity": "reverse barrier", "definition": "The energy of saddle 1 less that of intermediate 1. It's the largest such rise on the way back from the path's end.", "eV": {"r²SCAN+rVV10": 0.49, "rev-vdW-DF2": 0.53, "RPBE": 0.52}, "agreement": "The slab's 2 methods with dispersion span 0.04 eV, or 8% of r²SCAN+rVV10's value.", "zero_point_term_to_add_eV": {"r²SCAN+rVV10": 0.0}}, {"quantity": "adsorption energy", "definition": "The energy of the path's start less that of the reactants apart. It's negative where the gas binds, before it reacts. Only places near the reacting sites were searched.", "eV": {"r²SCAN+rVV10": -3.93, "rev-vdW-DF2": -3.26, "RPBE": -0.8}, "agreement": "The slab's 2 methods with dispersion agree on the sign, and span 0.67 eV, or 17% of r²SCAN+rVV10's value. RPBE, without dispersion, has the same sign as r²SCAN+rVV10.", "zero_point_term_to_add_eV": {"r²SCAN+rVV10": -0.07}}, {"quantity": "reaction energy", "definition": "The energy of the path's end less that of the reactants apart. It's negative where the step releases energy. The product is the minimum in which this path ends, and may not be the lowest.", "eV": {"r²SCAN+rVV10": -4.28, "rev-vdW-DF2": -3.66, "RPBE": -1.28}, "agreement": "The slab's 2 methods with dispersion agree on the sign, and span 0.62 eV, or 14% of r²SCAN+rVV10's value. RPBE, without dispersion, has the same sign as r²SCAN+rVV10.", "zero_point_term_to_add_eV": {"r²SCAN+rVV10": -0.09}}, {"quantity": "reaction energy to the lowest product found", "definition": "The same equation's energy, to the lowest product of a separate search over sites and conformers, which a learned potential proposed and DFT relaxed. No path to that product was calculated. This case's series take this value. Its route or site, before it relaxed: with only the ligand brought to a Ru atom bonded to nine Ru. In it C66 is bonded to O67 and Ru60.", "eV": {"r²SCAN+rVV10": -4.51, "rev-vdW-DF2": -3.82, "RPBE": -1.52}, "agreement": "The slab's 2 methods with dispersion agree on the sign, and span 0.69 eV, or 15% of r²SCAN+rVV10's value. RPBE, without dispersion, has the same sign as r²SCAN+rVV10."}], "rate_constants": {"about": "log₁₀ of rates in s⁻¹ over one saddle at one site, by harmonic transition-state theory. Each takes its method's energies, and r²SCAN+rVV10's quantum vibrations of the atoms that the zero-point terms cover, with those under 50 cm⁻¹ raised to that. The spread is that of the methods with dispersion. It isn't the whole error, since tunnelling, other paths, anharmonic motion and the other atoms' entropy are left out. None is given where a barrier is too low for the theory, or from a molecule that the method binds by under 3kT. They haven't been checked against measurements, and aren't rates of growth or etching.", "tables": [{"of": "Backwards from intermediate 1 over saddle 1.", "rates": [{"celsius": 100, "log10_per_second": {"r²SCAN+rVV10": 5.8, "rev-vdW-DF2": 5.4, "RPBE": 5.4}, "spread_in_decades": 0.4}, {"celsius": 200, "log10_per_second": {"r²SCAN+rVV10": 7.2, "rev-vdW-DF2": 6.9, "RPBE": 6.9}, "spread_in_decades": 0.3}, {"celsius": 300, "log10_per_second": {"r²SCAN+rVV10": 8.1, "rev-vdW-DF2": 7.9, "RPBE": 7.9}, "spread_in_decades": 0.2}, {"celsius": 400, "log10_per_second": {"r²SCAN+rVV10": 8.8, "rev-vdW-DF2": 8.5, "RPBE": 8.6}, "spread_in_decades": 0.3}]}]}, "notes": ["In the potential, 4 of the 14 paths that were found reached the product with no saddle."], "states": {"about": "All of these are r²SCAN+rVV10's, unless a key names another method. An atom's number is its place in the cell, and a bonded neighbour is any atom within about 1.3 times the sum of the covalent radii, which at a saddle can be a mere contact. Energies count from the surface before the step, with any arriving gas far away. An imaginary wavenumber is from DFT's curvature along a direction that the optimiser's model gave, so its size is a lower limit. Stiff vibrations are the harmonic ones above 1300 cm⁻¹, of the atoms around the reacting bonds alone. Where a molecule has no bound empty level, its LUMO is a state of its box. A d band's centre is taken from 10 eV below the Fermi level to 5 eV above. The dipole is the whole cell's, and is positive where its positive end is on top.", "in_order": [{"state": "the surface before the step", "is": "a minimum", "bonded_neighbours_Å": {"Ru51": "9 Ru at 2.57 to 2.70", "Ru56": "9 Ru at 2.57 to 2.70"}, "bader_charges_e": {"Ru51": -0.06, "Ru56": -0.06}, "work_function_eV": 5.15, "d_band_centres_from_the_fermi_level_eV": {"Ru51": -1.65, "Ru56": -1.65}, "dipole_e_Å": 0.02}, {"state": "the arriving gas", "is": "a molecule of WC₆O₆", "lengths_Å": {"W65–C68": 2.05}, "stiff_vibrations_per_cm": [2039, 2039, 2040, 2065, 2066, 2168], "bonded_neighbours_Å": {"W65": "C76 2.05, C68 2.05, C72 2.05, C70 2.05, C74 2.05, C66 2.05", "C68": "O69 1.14, W65 2.05"}, "bader_charges_e": {"W65": 1.63, "C68": 0.9}, "homo_lumo_gap_eV": {"r²SCAN+rVV10": 3.86}}, {"state": "the path's start", "is": "a minimum", "energy_eV": -3.93, "lengths_Å": {"W65–C68": 2.42, "W65–Ru51": 2.71, "C68–Ru56": 2.05}, "stiff_vibrations_per_cm": [1376, 1441, 1579, 2033, 2054, 2107], "bonded_neighbours_Å": {"Ru51": "C70 1.99, 9 Ru at 2.59 to 2.78, W65 2.71", "Ru56": "C68 2.05, 9 Ru at 2.63 to 2.79", "W65": "C74 2.00, C76 2.01, C72 2.04, C70 2.14, C66 2.28, C68 2.42, Ru51 2.71, Ru52 2.76, Ru63 3.12", "C68": "O69 1.25, Ru56 2.05, Ru52 2.09, Ru53 2.22, W65 2.42"}, "bader_charges_e": {"Ru51": -0.03, "Ru56": 0.1, "W65": 1.55, "C68": 0.32, "sum over the atoms from the gas": -1.33}, "work_function_eV": 5.3, "dipole_e_Å": -0.08, "other_bonds_since_the_reactants": "Ru50–O71, Ru51–C70, Ru52–W65, Ru52–C66, Ru52–C68, Ru53–C68, Ru53–O69, Ru63–W65 and 3 more formed"}, {"state": "saddle 1", "is": "a saddle", "energy_eV": -3.83, "lengths_Å": {"W65–C68": 2.97, "W65–Ru51": 2.71, "C68–Ru56": 2.1}, "imaginary_wavenumber_per_cm": 39, "stiff_vibrations_per_cm": [1459, 1513, 1593, 2018, 2049, 2100], "bonded_neighbours_Å": {"Ru51": "C70 2.03, 9 Ru at 2.60 to 2.76, W65 2.71", "Ru56": "C68 2.10, 9 Ru at 2.60 to 2.81", "W65": "C74 1.98, C76 2.02, C72 2.04, C70 2.15, C66 2.15, Ru51 2.71, Ru63 2.86, Ru52 2.92", "C68": "O69 1.21, Ru52 2.00, Ru56 2.10, Ru53 2.15"}, "bader_charges_e": {"Ru51": -0.01, "Ru56": 0.1, "W65": 1.53, "C68": 0.52, "sum over the atoms from the gas": -1.27}, "work_function_eV": 5.5, "dipole_e_Å": -0.2, "other_bonds_since_the_reactants": "Ru50–C70, Ru50–O71, Ru51–C70, Ru52–W65, Ru52–C68, Ru53–C68, Ru63–W65, Ru63–C66 and 2 more formed"}, {"state": "intermediate 1", "is": "a minimum", "energy_eV": -4.32, "lengths_Å": {"W65–C68": 3.66, "W65–Ru51": 2.74, "C68–Ru56": 2.19}, "stiff_vibrations_per_cm": [1371, 1588, 1710, 2034, 2055, 2096], "bonded_neighbours_Å": {"Ru51": "C70 2.22, 9 Ru at 2.61 to 2.75, W65 2.74", "Ru56": "C68 2.19, 9 Ru at 2.59 to 2.79", "W65": "C74 2.00, C72 2.02, C76 2.05, C66 2.09, C70 2.23, Ru63 2.63, Ru51 2.74, Ru62 3.17, Ru52 3.19", "C68": "O69 1.19, Ru52 2.05, Ru53 2.08, Ru56 2.19"}, "bader_charges_e": {"Ru51": 0.0, "Ru56": 0.08, "W65": 1.5, "C68": 0.62, "sum over the atoms from the gas": -1.19}, "work_function_eV": 5.54, "dipole_e_Å": -0.22, "other_bonds_since_the_reactants": "Ru50–C70, Ru50–O71, Ru51–C70, Ru52–W65, Ru52–C68, Ru53–C68, Ru59–O67, Ru62–W65 and 3 more formed"}, {"state": "saddle 2", "is": "a saddle", "energy_eV": -4.08, "lengths_Å": {"W65–C68": 3.52, "W65–Ru51": 2.72, "C68–Ru56": 2.72}, "imaginary_wavenumber_per_cm": 42, "stiff_vibrations_per_cm": [1364, 1471, 1817, 2015, 2042, 2090], "bonded_neighbours_Å": {"Ru51": "C70 2.22, 9 Ru at 2.59 to 2.76, W65 2.72", "Ru56": "9 Ru at 2.56 to 2.78", "W65": "C74 1.99, C72 2.02, C76 2.02, C66 2.11, C70 2.26, Ru63 2.68, Ru51 2.72, Ru52 3.17, Ru62 3.25", "C68": "O69 1.18, Ru52 1.95, Ru53 2.16"}, "bader_charges_e": {"Ru51": 0.0, "Ru56": 0.03, "W65": 1.5, "C68": 0.72, "sum over the atoms from the gas": -1.24}, "work_function_eV": 5.59, "dipole_e_Å": -0.25, "other_bonds_since_the_reactants": "Ru50–C70, Ru50–O71, Ru51–C70, Ru52–W65, Ru52–C68, Ru53–C68, Ru62–W65, Ru62–C70 and 4 more formed"}, {"state": "intermediate 2", "is": "a minimum", "energy_eV": -4.13, "lengths_Å": {"W65–C68": 3.82, "W65–Ru51": 2.72, "C68–Ru56": 3.48}, "other_bonds_since_the_reactants": "Ru49–C68, Ru50–C70, Ru50–O71, Ru51–C70, Ru52–W65, Ru52–C68, Ru53–C68, Ru62–W65 and 5 more formed"}, {"state": "saddle 3", "is": "a saddle", "energy_eV": -4.13, "lengths_Å": {"W65–C68": 3.83, "W65–Ru51": 2.73, "C68–Ru56": 3.48}, "imaginary_wavenumber_per_cm": 38, "stiff_vibrations_per_cm": [1362, 1455, 1785, 2010, 2038, 2091], "bonded_neighbours_Å": {"Ru51": "C70 2.21, 9 Ru at 2.60 to 2.77, W65 2.73", "Ru56": "9 Ru at 2.56 to 2.73", "W65": "C74 2.00, C76 2.02, C72 2.02, C66 2.10, C70 2.25, Ru63 2.66, Ru51 2.73, Ru52 3.21, Ru62 3.24", "C68": "O69 1.18, Ru52 2.01, Ru49 2.19, Ru53 2.26"}, "bader_charges_e": {"Ru51": 0.0, "Ru56": -0.01, "W65": 1.5, "C68": 0.67, "sum over the atoms from the gas": -1.3}, "work_function_eV": 5.59, "dipole_e_Å": -0.25, "other_bonds_since_the_reactants": "Ru49–C68, Ru50–C70, Ru50–O71, Ru51–C70, Ru52–W65, Ru52–C68, Ru53–C68, Ru62–W65 and 5 more formed"}, {"state": "the path's end", "is": "a minimum", "energy_eV": -4.28, "lengths_Å": {"W65–C68": 3.86, "W65–Ru51": 2.74, "C68–Ru56": 3.5}, "stiff_vibrations_per_cm": [1372, 1574, 1780, 2032, 2046, 2089], "bonded_neighbours_Å": {"Ru51": "C70 2.19, 9 Ru at 2.60 to 2.76, W65 2.74", "Ru56": "9 Ru at 2.56 to 2.72", "W65": "C74 2.00, C72 2.03, C76 2.04, C66 2.10, C70 2.23, Ru63 2.63, Ru51 2.74, Ru62 3.19, Ru52 3.19", "C68": "O69 1.18, Ru52 2.01, Ru49 2.17, Ru53 2.28"}, "bader_charges_e": {"Ru51": -0.01, "Ru56": -0.02, "W65": 1.49, "C68": 0.67, "sum over the atoms from the gas": -1.18}, "work_function_eV": 5.51, "dipole_e_Å": -0.2, "other_bonds_since_the_reactants": "Ru49–C68, Ru50–C70, Ru50–O71, Ru51–C70, Ru52–W65, Ru52–C68, Ru53–C68, Ru59–O67 and 4 more formed"}]}, "structures": {"about": "Positions in Å of the reacting groups and the atoms that hold them, with the vacuum along +z. The slab is periodic in its plane, so two bonded atoms may be printed a cell apart. The minima and saddles are r²SCAN+rVV10's.", "the path's start": "Ru49 -4.05 10.15 12.29; Ru50 0.01 3.09 12.33; Ru51 -1.30 5.41 12.32; Ru52 -2.72 7.80 12.40; Ru53 -1.34 10.18 12.33; Ru56 0.04 7.76 12.42; Ru59 -6.76 5.43 12.30; Ru62 -2.74 3.10 12.29; Ru63 -4.01 5.45 12.43; Ru64 -5.43 7.82 12.32; W65 -2.10 6.42 14.70; C66 -4.21 6.76 13.94; O67 -5.19 7.34 14.44; C68 -1.31 8.50 13.77; O69 -1.27 9.58 14.41; C70 -1.04 4.65 14.13; O71 -0.44 3.65 14.50; C72 -2.83 7.77 16.05; O73 -3.24 8.51 16.81; C74 -2.96 5.05 15.88; O75 -3.46 4.25 16.54; C76 -0.46 6.59 15.86; O77 0.47 6.70 16.53", "saddle 1": "Ru49 -4.05 10.14 12.29; Ru50 0.02 3.08 12.32; Ru51 -1.30 5.44 12.35; Ru52 -2.71 7.79 12.44; Ru53 -1.35 10.20 12.33; Ru56 0.05 7.77 12.39; Ru59 -6.77 5.43 12.29; Ru62 -2.75 3.10 12.32; Ru63 -4.05 5.44 12.40; Ru64 -5.43 7.81 12.32; W65 -2.48 5.99 14.72; C66 -4.44 6.54 14.04; O67 -5.45 7.16 14.40; C68 -1.37 8.56 13.72; O69 -1.21 9.29 14.67; C70 -1.30 4.33 14.05; O71 -0.59 3.40 14.42; C72 -3.07 7.39 16.08; O73 -3.40 8.16 16.85; C74 -3.22 4.58 15.90; O75 -3.66 3.74 16.53; C76 -0.79 6.23 15.81; O77 0.16 6.38 16.43", "saddle 2": "Ru49 -4.06 10.13 12.30; Ru50 0.04 3.10 12.32; Ru51 -1.31 5.46 12.34; Ru52 -2.66 7.78 12.47; Ru53 -1.35 10.18 12.36; Ru56 0.04 7.77 12.32; Ru59 -6.77 5.44 12.29; Ru62 -2.75 3.11 12.42; Ru63 -4.06 5.45 12.31; Ru64 -5.43 7.80 12.32; W65 -2.75 5.47 14.65; C66 -4.62 6.24 14.07; O67 -5.61 6.93 14.35; C68 -1.89 8.81 13.93; O69 -1.63 9.09 15.04; C70 -1.43 3.83 13.83; O71 -0.48 3.22 14.38; C72 -3.28 6.75 16.12; O73 -3.60 7.46 16.95; C74 -3.20 4.00 15.91; O75 -3.48 3.14 16.61; C76 -0.94 5.94 15.43; O77 0.07 6.27 15.86", "saddle 3": "Ru49 -4.04 10.14 12.35; Ru50 0.04 3.10 12.31; Ru51 -1.32 5.48 12.34; Ru52 -2.66 7.79 12.44; Ru53 -1.34 10.14 12.34; Ru56 0.02 7.78 12.30; Ru59 -6.77 5.44 12.29; Ru62 -2.75 3.11 12.42; Ru63 -4.06 5.44 12.31; Ru64 -5.46 7.78 12.32; W65 -2.78 5.46 14.64; C66 -4.69 6.15 14.07; O67 -5.70 6.81 14.33; C68 -2.75 9.21 13.85; O69 -2.72 9.48 15.00; C70 -1.43 3.86 13.83; O71 -0.47 3.26 14.37; C72 -3.40 6.67 16.14; O73 -3.76 7.33 16.99; C74 -3.08 3.99 15.95; O75 -3.25 3.12 16.68; C76 -1.01 6.13 15.33; O77 -0.03 6.58 15.72", "the path's end": "Ru49 -4.04 10.12 12.35; Ru50 0.03 3.10 12.31; Ru51 -1.34 5.49 12.33; Ru52 -2.69 7.77 12.46; Ru53 -1.33 10.14 12.34; Ru56 0.02 7.78 12.30; Ru59 -6.77 5.45 12.32; Ru62 -2.74 3.11 12.43; Ru63 -4.09 5.45 12.29; Ru64 -5.43 7.82 12.29; W65 -2.86 5.43 14.61; C66 -4.91 5.32 14.17; O67 -6.09 5.37 14.47; C68 -2.76 9.22 13.86; O69 -2.66 9.49 15.00; C70 -1.43 3.91 13.85; O71 -0.45 3.32 14.38; C72 -3.70 6.75 15.91; O73 -4.20 7.46 16.65; C74 -3.05 4.01 16.01; O75 -3.16 3.16 16.77; C76 -1.14 6.21 15.39; O77 -0.21 6.69 15.85"}, "notes_on_the_results": {"doubts": ["Off the path, the search met a minimum at -4.16 eV in r²SCAN+rVV10, in which bonds have already changed (Ru50–C66, Ru54–C66, Ru54–C70, Ru55–W65, Ru55–C66, Ru58–C70, Ru59–W65, Ru59–C70 and 2 more formed, and W65–C66 and W65–C70 parted). So there may be an easier way, and no value counts from it.", "The barrier counts from intermediate 1, in which a bond has already changed, and which lies 0.40 eV below the whole adsorbed gas."]}, "run_times": ["search for the step's paths with the learned potential PET-MAD and D3(BJ) (77 atoms): 4,382 s on 16 vCPUs (AMD EPYC).", "first guesses at the step's saddles with the learned potential PET-MAD and D3(BJ) (77 atoms): 453 s on 16 vCPUs (AMD EPYC).", "searches for saddles and their ends with a learned potential, and not DFT, 3 runs (77 atoms): 8 to 325 s each on one shared H100.", "turning groups about their bonds, with no energies: 3 s on 4 vCPUs (AMD EPYC).", "relaxations with a learned potential, and not DFT, 2 runs (77 atoms): 11 to 31 s each on one shared H100.", "checks of the proposed structures with the learned potential PET-MAD and D3(BJ), 2 runs (77 atoms): 14 to 105 s each on 8 vCPUs (AMD EPYC).", "r²SCAN+rVV10 relaxation in our DFT code, with the learned potential PET-MAD choosing the steps, 8 runs (64 to 77 atoms): 85 to 658 s each on 16 vCPUs (AMD EPYC, Intel Xeon).", "r²SCAN+rVV10 single point in our DFT code, with a search for lower electronic states, 15 runs (64 to 77 atoms): 482 to 2,430 s each on 16 vCPUs (AMD EPYC, AMD EPYC 9R45, Intel Xeon).", "r²SCAN+rVV10 relaxation of a molecule in our DFT code, with the learned potential PET-MAD choosing the steps, 2 runs (13 atoms): 105 to 215 s each on 8 vCPUs (AMD EPYC).", "r²SCAN+rVV10 single point of a molecule in our DFT code, with a search for lower electronic states (13 atoms): 50 s on 8 vCPUs (AMD EPYC).", "r²SCAN+rVV10 search for saddles and their ends in our DFT code, with the learned potential PET-MAD choosing the steps (77 atoms): 43,897 s on 16 vCPUs (Intel Xeon 6975P-C).", "search for the lowest product with the learned potential PET-MAD and D3(BJ) (77 atoms): 342 s on 16 vCPUs (Intel Xeon).", "rev-vdW-DF2 single point in our DFT code, with a search for lower electronic states, 3 runs (64 to 77 atoms): 300 to 476 s each on 16 vCPUs (AMD EPYC).", "RPBE single point in our DFT code, with a search for lower electronic states, 3 runs (64 to 77 atoms): 368 to 636 s each on 16 vCPUs (AMD EPYC, Intel Xeon).", "rev-vdW-DF2 single point of a molecule in our DFT code, with a search for lower electronic states (13 atoms): 41 s on 8 vCPUs (AMD EPYC).", "RPBE single point of a molecule in our DFT code, with a search for lower electronic states (13 atoms): 24 s on 8 vCPUs (AMD EPYC).", "rev-vdW-DF2 single points on 6 structures in our DFT code, with a search for lower electronic states (77 atoms): 2,223 s on 16 vCPUs (AMD EPYC).", "RPBE single points on 6 structures in our DFT code, with a search for lower electronic states (77 atoms): 1,696 s on 16 vCPUs (AMD EPYC).", "r²SCAN+rVV10 force constants by finite differences in our DFT code, 8 runs (64 to 77 atoms): 351 to 6,937 s each on 16 vCPUs (AMD EPYC, Intel Xeon, Intel Xeon 6975P-C).", "r²SCAN+rVV10 force constants by finite differences in our DFT code (13 atoms): 570 s on 8 vCPUs (AMD EPYC)."]}